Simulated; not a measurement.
{"film": "amorphous GeSe", "gas": "NH₃", "bond": "Ge–Ge", "reaction": "Ge–Ge + NH₃ → Ge–NH₂ + H–Ge", "method": "Plane-wave PAW DFT in VASP 6.6.1, at Γ, in fixed periodic cells with one molecule and no spin. The learned potential PET-MAD, with D3(BJ), proposed paths from each bond's roomiest sides, chose the bonds that DFT repeats, and chose the optimiser's steps. r²SCAN+rVV10 converged every minimum and saddle on its own forces at 400 eV, and relaxed down both sides of each saddle. Vibrations, and the energies that an outcome or a doubt quotes, are also at those settings. The other energies are single points at those structures, at 600 eV and with harder PAW datasets for most non-metals, in r²SCAN+rVV10, r²SCAN, rev-vdW-DF2 and PBE0-D3(BJ), of which the last three may prefer other structures. The top and the products were also tried as a triplet and with opposed spins, in r²SCAN+rVV10.", "cells": "The film is modelled by 6 periodic cells, with no surface, which were chosen from 10 for a low energy and a wide gap. First a learned NEP potential quenched them from the melt at a median of about 0.5 K/ps under 0.3 GPa, and the learned PET-MAD-S 1.6 annealed those. r²SCAN, in an earlier build of our DFT code, then aged each by keeping whichever of over 100 local disturbances lowered it, and r²SCAN+rVV10 relaxed it to zero stress. This record uses 3 of them, with their atoms relaxed again in VASP.", "atoms_in_a_cell": {"Ge": 52, "Se": 52}, "check_against_measurements": "These reactions missed our check against the literature, which is thin, and covers only H₂O and H₂ at Si–O, Ge–O, Si–Si and Si–N. With zero-point energies, r²SCAN+rVV10's lowest energies of reaction were 0.5 to 1.6 eV under four measured enthalpies, in silica, a sodium silicate and amorphous silicon, with one sign right. That mean error of 1.1 eV, or 530% of their size, misses both our first mark of 35% and the looser 0.3 eV that replaced it. Looking afterwards, we found each measured value between our lowest and typical ones, so these quickly made cells' most strained bonds are probably weaker than those that such measurements see. Only two of three measured orders were right, as H₂ came out harder to free from silicon than from its nitride. Two barriers met their mark of 25% on average, which says little: H₂'s release from silicon was 36% too high, and SiO₂'s typical barrier for H₂O matched a value that a model only extrapolates from the growth of cracks.", "known_errors": "In 14 such reactions of small molecules, all four functionals put the top too low against CCSD(T), by 0.16 to 0.23 eV on average (12 to 18%). So their agreement doesn't bound the error, and a rate may be 10³ to 10⁴ times too high at 25 °C, though tunnelling would raise the true one. Their energies of reaction were 0.03 to 0.05 eV off (4 to 8%). At 26 bonds in films, none of them a sulphide or selenide, our second DFT code agreed in r²SCAN+rVV10 to about 0.01 eV (1 to 2%). So did a 2×2×2 mesh, but for In₂O₃ and silicon's Si–Si, where it was 0.05 to 0.08 eV higher (3 to 13%). The search can miss the molecule's lowest pose near a bond, which leaves a barrier too low. The rest is by the learned potential. In a cell twice as wide, tops moved by 0.05 eV on average (3%) and products by 0.08 eV (13%), mostly down. The choice of random bonds leaves a typical value unsure by about 0.2 eV (11% of a top, and 27% of an energy of reaction), and a lowest value depends on these cells' few most strained bonds. In eight cases of silicon's compounds with no metal, a search with twice the effort moved no lowest or median top or energy of reaction by over 0.07 eV (7% of their mean size).", "definitions": "The molecule H–Y splits across one of the film's bonds M–X, to give M–Y and X–H. Here M is Ge, X is Ge, and Y is the molecule's N. Energies over the free gas include the strain of making room in a cell of fixed volume, which a surface would spare, and which can outweigh the bonds' own energies in a dense film or for a large molecule. The molecule reacts alone, inside the film. A second molecule, a surface, a charge or a radical can lower the barrier greatly. Other reactions, as where H goes to an atom that isn't bonded to M, weren't searched, and may be easier or end lower. These products too may lie lower once they have moved further apart. The top is the path's highest saddle, and the barrier counts from the lowest minimum found before it, which is usually the intact molecule near the bond or bound to M. Its way through the film to that minimum isn't included, and may be the slower step. The potential also proposed other forms of the molecule and of the products near the path's two ends, and the ways between those and the path weren't followed. The energy of reaction is that of the products' lowest form found. Where the film relaxed lower once the gas was taken away, energies count from that. Rates are for one bond, by harmonic transition-state theory, with no tunnelling or back reaction. Only the molecule, M, X and X's own H vibrate, none more softly than 60 cm⁻¹. A prefactor goes with the barrier as given, and so holds the zero-point term. The rate at 1 bar is the rate once there times the chance that a molecule is there, in equilibrium with an ideal gas, and free energies have each gas at 1 bar. The film needn't last at these temperatures.", "search": "The cells have 204 such bonds, counting each from both ends. The potential searched 24 at random, and 24 more whose tops or products were their cell's lowest in a quicker look at the rest. At the random ones it found other bonds reacting too or instead at 11, products that didn't last at 5, a saddle at 5 and no path at 3. Those counts aren't DFT's. At each bond with a barrier the potential then tried eight more poses of the intact molecule, and any in which the film had moved far or settled was passed over. DFT relaxed the lowest if it looked likely to add at least 0.08 eV and a tenth to the barrier, beyond any lasting change of the film at the path's start. ", "summary_eV": {"the lowest top over the free gas": {"r²SCAN+rVV10": 1.02, "r²SCAN": 1.26, "rev-vdW-DF2": 1.17, "PBE0-D3(BJ)": 1.05}, "the barrier at the bond with the lowest top": {"r²SCAN+rVV10": 1.11, "r²SCAN": 1.11, "rev-vdW-DF2": 1.11, "PBE0-D3(BJ)": 1.13}, "the lowest energy of reaction": {"r²SCAN+rVV10": 0.38, "r²SCAN": 0.61, "rev-vdW-DF2": 0.59, "PBE0-D3(BJ)": 0.29}, "a typical top over the free gas": {"r²SCAN+rVV10": 2.23, "r²SCAN": 2.48, "rev-vdW-DF2": 2.27, "PBE0-D3(BJ)": 2.35, "note": "It's over 3 bonds. The potential found a path of this reaction's own at only 5 of 24 random bonds. M and X stay bonded at 1 of them. A doubt at one of them: With the gas taken from the path's start, the film relaxes to a form 1.08 eV over its first, so energies over the bare film may be too high by as much, and the barrier off by as much."}, "a typical barrier": {"r²SCAN+rVV10": 2.0, "r²SCAN": 2.0, "rev-vdW-DF2": 1.98, "PBE0-D3(BJ)": 2.11, "note": "It's over 3 bonds. The potential found a path of this reaction's own at only 5 of 24 random bonds. M and X stay bonded at 1 of them. A doubt at one of them: With the gas taken from the path's start, the film relaxes to a form 1.08 eV over its first, so energies over the bare film may be too high by as much, and the barrier off by as much."}, "a typical energy of reaction": {"r²SCAN+rVV10": 1.74, "r²SCAN": 1.99, "rev-vdW-DF2": 1.83, "PBE0-D3(BJ)": 1.78, "note": "It's over 3 bonds. The potential found a path of this reaction's own at only 5 of 24 random bonds. M and X stay bonded at 1 of them. A doubt at one of them: With the gas taken from the path's start, the film relaxes to a form 1.08 eV over its first, so energies over the bare film may be too high by as much, and the barrier off by as much."}}, "methods_agree_on": {"the sign of the lowest energy of reaction": true, "the sign of a typical energy of reaction": true, "the order of the bonds' tops": true, "the order of their energies of reaction": true}, "bonds": [{"cell": 1, "atoms_M_and_X": [9, 8], "chosen_for": "being typical", "outcome": "The path has one saddle. The products' lowest form is 0.13 eV under the path's own end.", "over_the_free_gas_and_the_bare_film_eV": {"before the top": {"r²SCAN+rVV10": 0.37, "r²SCAN": 0.61, "rev-vdW-DF2": 0.48, "PBE0-D3(BJ)": 0.47}, "top": {"r²SCAN+rVV10": 2.3, "r²SCAN": 2.54, "rev-vdW-DF2": 2.33, "PBE0-D3(BJ)": 2.52}, "products": {"r²SCAN+rVV10": 1.93, "r²SCAN": 2.17, "rev-vdW-DF2": 2.0, "PBE0-D3(BJ)": 1.98}}, "barrier_eV": {"r²SCAN+rVV10": 1.93, "r²SCAN": 1.93, "rev-vdW-DF2": 1.85, "PBE0-D3(BJ)": 2.05}, "r²SCAN+rVV10": {"zero-point_energies_to_add_eV": {"before the top": 0.12, "top": -0.09, "products": -0.02}, "top's_imaginary_wavenumber_with_the_rest_of_the_film_held_per_cm": 531, "bare_film": {"M's_neighbours_Å": "Se 2.54, Ge 2.64, Se 2.68", "X's_neighbours_Å": "Se 2.37, Ge 2.46, Se 2.50, Ge 2.64", "angles_at_X_from_M_degrees": [109, 111, 131], "distances_Å": {"M–X": 2.64}, "Bader_charges": {"M": 0.62, "X": 0.46}, "gap_at_Γ_eV": {"r²SCAN+rVV10": 1.0, "PBE0-D3(BJ)": 1.99}}, "before the top": {"distances_Å": {"M–X": 2.56, "M–Y": 2.05, "Y–H": 1.02, "X–H": 3.23}, "Bader_charges": {"M": 0.76, "X": 0.44, "Y": -1.32, "H": 0.44}, "Y's_neighbours_Å": "H 1.02, H 1.04, H 1.04, Ge 2.05", "gap_at_Γ_eV": {"r²SCAN+rVV10": 0.93, "PBE0-D3(BJ)": 1.89}}, "top": {"distances_Å": {"M–X": 3.23, "M–Y": 1.9, "Y–H": 1.61, "X–H": 1.62}, "Bader_charges": {"M": 0.96, "X": 0.6, "Y": -1.31, "H": 0.02}, "other_bonds_changed": {"made": {"Ge(M)–Ge": 1, "Ge(M)–Se": 1}}, "gap_at_Γ_eV": {"r²SCAN+rVV10": 0.9, "PBE0-D3(BJ)": 1.87}}, "products": {"distances_Å": {"M–X": 3.42, "M–Y": 1.81, "Y–H": 2.8, "X–H": 1.96}, "Bader_charges": {"M": 1.3, "X": 0.53, "Y": -1.36, "H": -0.25}, "Y's_neighbours_Å": "H 1.02, H 1.03, Ge 1.81", "other_bonds_changed": {"made": {"Ge(M)–H(H)": 1}}, "gap_at_Γ_eV": {"r²SCAN+rVV10": 0.92, "PBE0-D3(BJ)": 1.89}}, "atoms_about_M_at_the_top_Å": "Ge(M) 0.00 0.00 0.00; N(Y) -0.14 1.88 -0.15; H(H) -1.14 1.83 1.10; H -0.66 2.25 -0.94; Se 2.42 0.20 0.74; H 0.67 2.49 0.04; Se -1.53 -0.32 -2.25; Se -1.52 -1.14 2.07; Ge 1.01 -2.64 -0.35; Ge(X) -2.25 1.09 2.04; Se -4.31 1.06 0.74; Se -1.78 4.39 1.02; Ge -2.19 1.44 4.41", "rates": {"25 °C": {"log10_prefactor_per_s": 16.3, "log10_rate_once_there_per_s": -16.4, "log10_rate_at_1_bar_per_s": -32.4, "its_range_over_the_methods": [-36.5, -32.4], "free_energy_of_reaction_eV": 2.38}, "400 °C": {"log10_prefactor_per_s": 14.6, "log10_rate_once_there_per_s": 0.2, "log10_rate_at_1_bar_per_s": -11.7, "its_range_over_the_methods": [-13.5, -11.7], "free_energy_of_reaction_eV": 3.02}, "900 °C": {"log10_prefactor_per_s": 14.2, "log10_rate_once_there_per_s": 5.9, "log10_rate_at_1_bar_per_s": -4.4, "its_range_over_the_methods": [-5.4, -4.4], "free_energy_of_reaction_eV": 3.81}}}, "doubts": ["Some of these results are doubtful; see the notes after them."], "notes_on_the_results": {"doubts": ["With the gas taken from the path's start, the film relaxes to a form 1.08 eV over its first, so energies over the bare film may be too high by as much, and the barrier off by as much."]}}, {"cell": 1, "atoms_M_and_X": [40, 49], "chosen_for": "being typical", "no_result": "r²SCAN+rVV10 gave no result here. Other bonds reacted."}, {"cell": 2, "atoms_M_and_X": [52, 28], "chosen_for": "being typical", "outcome": "The path has one saddle. The barrier counts from another minimum of the molecule's, which lies 0.05 eV under the path's start. The molecule rests on another atom than M, and the barrier includes its move from there, where it may split more easily. M and X stay bonded in the products.", "over_the_free_gas_and_the_bare_film_eV": {"before the top": {"r²SCAN+rVV10": 0.35, "r²SCAN": 0.62, "rev-vdW-DF2": 0.37, "PBE0-D3(BJ)": 0.38}, "top": {"r²SCAN+rVV10": 2.27, "r²SCAN": 2.54, "rev-vdW-DF2": 2.33, "PBE0-D3(BJ)": 2.4}, "products": {"r²SCAN+rVV10": 1.56, "r²SCAN": 1.82, "rev-vdW-DF2": 1.7, "PBE0-D3(BJ)": 1.6}}, "barrier_eV": {"r²SCAN+rVV10": 1.92, "r²SCAN": 1.93, "rev-vdW-DF2": 1.96, "PBE0-D3(BJ)": 2.02}, "r²SCAN+rVV10": {"zero-point_energies_to_add_eV": {"before the top": 0.12, "top": -0.07, "products": -0.02}, "top's_imaginary_wavenumber_with_the_rest_of_the_film_held_per_cm": 1064, "bare_film": {"M's_neighbours_Å": "Se 2.39, Se 2.42, Se 2.48, Ge 2.60", "X's_neighbours_Å": "Se 2.48, Ge 2.60, Se 2.64", "angles_at_X_from_M_degrees": [94, 103], "distances_Å": {"M–X": 2.6}, "Bader_charges": {"M": 0.64, "X": 0.52}, "gap_at_Γ_eV": {"r²SCAN+rVV10": 0.9, "PBE0-D3(BJ)": 1.92}}, "before the top": {"distances_Å": {"M–X": 2.61, "M–Y": 3.9, "Y–H": 1.02, "X–H": 3.06}, "Bader_charges": {"M": 0.64, "X": 0.49, "Y": -1.24, "H": 0.42}, "Y's_neighbours_Å": "H 1.02, H 1.02, H 1.03, Ge 2.21", "other_bonds_changed": {"made": {"Ge–N(Y)": 1}}, "gap_at_Γ_eV": {"r²SCAN+rVV10": 0.94, "PBE0-D3(BJ)": 1.96}}, "top": {"distances_Å": {"M–X": 2.54, "M–Y": 1.93, "Y–H": 1.67, "X–H": 1.64}, "Bader_charges": {"M": 0.98, "X": 0.6, "Y": -1.28, "H": 0.01}, "gap_at_Γ_eV": {"r²SCAN+rVV10": 0.96, "PBE0-D3(BJ)": 1.98}}, "products": {"distances_Å": {"M–X": 2.51, "M–Y": 1.85, "Y–H": 2.76, "X–H": 1.55}, "Bader_charges": {"M": 1.1, "X": 0.78, "Y": -1.36, "H": -0.3}, "Y's_neighbours_Å": "H 1.02, H 1.02, Ge 1.85", "gap_at_Γ_eV": {"r²SCAN+rVV10": 0.95, "PBE0-D3(BJ)": 1.97}}, "atoms_about_M_at_the_top_Å": "Ge(M) 0.00 0.00 0.00; N(Y) -1.15 0.63 1.42; Se -0.25 -2.24 0.79; Se 2.31 0.31 0.57; H -1.56 -0.13 1.97; Ge(X) -1.10 2.15 -0.80; H -0.81 1.36 2.04; H(H) -2.05 1.62 0.42; Se 0.32 3.62 0.52; Se -1.46 3.17 -3.01", "rates": {"25 °C": {"log10_prefactor_per_s": 15.9, "log10_rate_once_there_per_s": -16.5, "log10_rate_at_1_bar_per_s": -32.2, "its_range_over_the_methods": [-36.8, -32.2], "free_energy_of_reaction_eV": 1.99}, "400 °C": {"log10_prefactor_per_s": 14.3, "log10_rate_once_there_per_s": 0.0, "log10_rate_at_1_bar_per_s": -11.5, "its_range_over_the_methods": [-13.6, -11.5], "free_energy_of_reaction_eV": 2.6}, "900 °C": {"log10_prefactor_per_s": 13.9, "log10_rate_once_there_per_s": 5.7, "log10_rate_at_1_bar_per_s": -4.3, "its_range_over_the_methods": [-5.4, -4.3], "free_energy_of_reaction_eV": 3.35}}}}, {"cell": 3, "atoms_M_and_X": [3, 50], "chosen_for": "a low top and low products", "outcome": "The path has one saddle. The products' lowest form is 0.20 eV under the path's own end.", "over_the_free_gas_and_the_bare_film_eV": {"before the top": {"r²SCAN+rVV10": -0.09, "r²SCAN": 0.16, "rev-vdW-DF2": 0.06, "PBE0-D3(BJ)": -0.08}, "top": {"r²SCAN+rVV10": 1.02, "r²SCAN": 1.26, "rev-vdW-DF2": 1.17, "PBE0-D3(BJ)": 1.05}, "products": {"r²SCAN+rVV10": 0.38, "r²SCAN": 0.61, "rev-vdW-DF2": 0.59, "PBE0-D3(BJ)": 0.29}}, "barrier_eV": {"r²SCAN+rVV10": 1.11, "r²SCAN": 1.11, "rev-vdW-DF2": 1.11, "PBE0-D3(BJ)": 1.13}, "r²SCAN+rVV10": {"zero-point_energies_to_add_eV": {"before the top": 0.11, "top": -0.08, "products": -0.03}, "top's_imaginary_wavenumber_with_the_rest_of_the_film_held_per_cm": 653, "bare_film": {"M's_neighbours_Å": "Se 2.37, Se 2.41, Se 2.43, Ge 2.50", "X's_neighbours_Å": "Ge 2.50, Ge 2.50, Ge 2.52, Ge 2.52", "angles_at_X_from_M_degrees": [82, 107, 112], "distances_Å": {"M–X": 2.5}, "Bader_charges": {"M": 0.71, "X": 0.08}, "gap_at_Γ_eV": {"r²SCAN+rVV10": 0.94, "PBE0-D3(BJ)": 1.97}}, "before the top": {"distances_Å": {"M–X": 2.53, "M–Y": 2.19, "Y–H": 1.02, "X–H": 3.42}, "Bader_charges": {"M": 0.94, "X": 0.06, "Y": -1.28, "H": 0.44}, "Y's_neighbours_Å": "H 1.02, H 1.02, H 1.03, Ge 2.19", "gap_at_Γ_eV": {"r²SCAN+rVV10": 0.98, "PBE0-D3(BJ)": 2.01}}, "top": {"distances_Å": {"M–X": 3.65, "M–Y": 1.84, "Y–H": 1.53, "X–H": 1.64}, "Bader_charges": {"M": 1.25, "X": 0.12, "Y": -1.32, "H": 0.04}, "gap_at_Γ_eV": {"r²SCAN+rVV10": 1.07, "PBE0-D3(BJ)": 2.12}}, "products": {"distances_Å": {"M–X": 3.7, "M–Y": 1.82, "Y–H": 4.38, "X–H": 1.56}, "Bader_charges": {"M": 1.29, "X": 0.4, "Y": -1.37, "H": -0.31}, "Y's_neighbours_Å": "H 1.02, H 1.02, Ge 1.82", "gap_at_Γ_eV": {"r²SCAN+rVV10": 1.05, "PBE0-D3(BJ)": 2.11}}, "atoms_about_M_at_the_top_Å": "Ge(M) 0.00 0.00 0.00; N(Y) 0.40 1.33 1.22; Se -2.16 0.68 -0.66; Se 1.49 0.07 -1.84; Se 0.51 -1.93 1.29; H 0.29 1.01 2.18; H -0.07 2.23 1.11; H(H) 1.90 1.37 0.92; Ge(X) 3.42 0.77 1.00; Ge 3.01 -1.61 1.52; Ge 3.35 1.54 3.39; Ge 4.89 1.23 -0.87", "rates": {"25 °C": {"log10_prefactor_per_s": 15.7, "log10_rate_once_there_per_s": -3.0, "log10_rate_at_1_bar_per_s": -10.9, "its_range_over_the_methods": [-15.0, -10.9], "free_energy_of_reaction_eV": 0.8}, "400 °C": {"log10_prefactor_per_s": 14.1, "log10_rate_once_there_per_s": 5.8, "log10_rate_at_1_bar_per_s": -2.1, "its_range_over_the_methods": [-4.0, -2.1], "free_energy_of_reaction_eV": 1.39}, "900 °C": {"log10_prefactor_per_s": 13.6, "log10_rate_once_there_per_s": 8.9, "log10_rate_at_1_bar_per_s": 1.1, "its_range_over_the_methods": [0.1, 1.1], "free_energy_of_reaction_eV": 2.12}}}}, {"cell": 3, "atoms_M_and_X": [20, 42], "chosen_for": "being typical", "outcome": "The path has one saddle.", "over_the_free_gas_and_the_bare_film_eV": {"before the top": {"r²SCAN+rVV10": -0.05, "r²SCAN": 0.21, "rev-vdW-DF2": 0.0, "PBE0-D3(BJ)": -0.13}, "top": {"r²SCAN+rVV10": 2.11, "r²SCAN": 2.35, "rev-vdW-DF2": 2.15, "PBE0-D3(BJ)": 2.14}, "products": {"r²SCAN+rVV10": 1.75, "r²SCAN": 2.0, "rev-vdW-DF2": 1.79, "PBE0-D3(BJ)": 1.75}}, "barrier_eV": {"r²SCAN+rVV10": 2.17, "r²SCAN": 2.14, "rev-vdW-DF2": 2.14, "PBE0-D3(BJ)": 2.26}, "r²SCAN+rVV10": {"zero-point_energies_to_add_eV": {"before the top": 0.11, "top": -0.06, "products": -0.04}, "top's_imaginary_wavenumber_with_the_rest_of_the_film_held_per_cm": 679, "bare_film": {"M's_neighbours_Å": "Se 2.34, Se 2.46, Ge 2.47, Ge 2.51", "X's_neighbours_Å": "Se 2.39, Se 2.41, Ge 2.47, Ge 2.52", "angles_at_X_from_M_degrees": [91, 102, 151], "distances_Å": {"M–X": 2.47}, "Bader_charges": {"M": 0.53, "X": 0.52}, "gap_at_Γ_eV": {"r²SCAN+rVV10": 0.94, "PBE0-D3(BJ)": 1.97}}, "before the top": {"distances_Å": {"M–X": 2.49, "M–Y": 2.16, "Y–H": 1.03, "X–H": 3.0}, "Bader_charges": {"M": 0.69, "X": 0.53, "Y": -1.29, "H": 0.44}, "Y's_neighbours_Å": "H 1.02, H 1.02, H 1.03, Ge 2.16", "gap_at_Γ_eV": {"r²SCAN+rVV10": 0.88, "PBE0-D3(BJ)": 1.91}}, "top": {"distances_Å": {"M–X": 3.59, "M–Y": 1.88, "Y–H": 1.55, "X–H": 1.61}, "Bader_charges": {"M": 0.93, "X": 0.65, "Y": -1.3, "H": 0.03}, "gap_at_Γ_eV": {"r²SCAN+rVV10": 0.83, "PBE0-D3(BJ)": 1.86}}, "products": {"distances_Å": {"M–X": 3.49, "M–Y": 1.84, "Y–H": 2.51, "X–H": 1.53}, "Bader_charges": {"M": 0.97, "X": 0.84, "Y": -1.36, "H": -0.23}, "Y's_neighbours_Å": "H 1.02, H 1.02, Ge 1.84", "gap_at_Γ_eV": {"r²SCAN+rVV10": 0.9, "PBE0-D3(BJ)": 1.93}}, "atoms_about_M_at_the_top_Å": "Ge(M) 0.00 0.00 0.00; N(Y) 1.80 -0.47 -0.32; Se -0.66 -2.10 -0.89; H 1.87 -1.32 -0.88; H 2.42 0.25 -0.68; Se -0.91 -0.05 2.37; Ge -0.46 2.50 -0.18; H(H) 2.24 -0.45 1.17; Ge(X) 2.70 0.59 2.30; Se 2.61 2.42 0.72; Se 1.69 -2.79 2.12; Se 1.84 1.08 4.42; Ge 5.04 0.17 2.75", "rates": {"25 °C": {"log10_prefactor_per_s": 14.9, "log10_rate_once_there_per_s": -21.7, "log10_rate_at_1_bar_per_s": -29.6, "its_range_over_the_methods": [-33.6, -29.6], "free_energy_of_reaction_eV": 2.14}, "400 °C": {"log10_prefactor_per_s": 13.4, "log10_rate_once_there_per_s": -2.8, "log10_rate_at_1_bar_per_s": -10.4, "its_range_over_the_methods": [-12.2, -10.4], "free_energy_of_reaction_eV": 2.71}, "900 °C": {"log10_prefactor_per_s": 12.9, "log10_rate_once_there_per_s": 3.6, "log10_rate_at_1_bar_per_s": -3.6, "its_range_over_the_methods": [-4.6, -3.6], "free_energy_of_reaction_eV": 3.4}}}}, {"cell": 3, "atoms_M_and_X": [49, 33], "chosen_for": "a low top", "no_result": "r²SCAN+rVV10 gave no result here. The search hadn't ended after 69 DFT calculations."}, {"cell": 3, "atoms_M_and_X": [50, 3], "chosen_for": "a low top", "outcome": "The path has one saddle. The barrier counts from another minimum of the molecule's, which lies 0.58 eV under the path's start. That minimum was found close by in another search, which may not be among these runs. The molecule rests on another atom than M, and the barrier includes its move from there, where it may split more easily.", "over_the_free_gas_and_the_bare_film_eV": {"before the top": {"r²SCAN+rVV10": -0.09, "r²SCAN": 0.16, "rev-vdW-DF2": 0.06, "PBE0-D3(BJ)": -0.08}, "top": {"r²SCAN+rVV10": 1.36, "r²SCAN": 1.61, "rev-vdW-DF2": 1.43, "PBE0-D3(BJ)": 1.42}, "products": {"r²SCAN+rVV10": 0.45, "r²SCAN": 0.72, "rev-vdW-DF2": 0.56, "PBE0-D3(BJ)": 0.51}}, "barrier_eV": {"r²SCAN+rVV10": 1.45, "r²SCAN": 1.45, "rev-vdW-DF2": 1.37, "PBE0-D3(BJ)": 1.51}, "r²SCAN+rVV10": {"zero-point_energies_to_add_eV": {"before the top": 0.11, "top": -0.05, "products": 0.03}, "top's_imaginary_wavenumber_with_the_rest_of_the_film_held_per_cm": 664, "bare_film": {"M's_neighbours_Å": "Ge 2.50, Ge 2.50, Ge 2.52, Ge 2.52", "X's_neighbours_Å": "Se 2.37, Se 2.41, Se 2.43, Ge 2.50", "angles_at_X_from_M_degrees": [92, 93, 148], "distances_Å": {"M–X": 2.5}, "Bader_charges": {"M": 0.08, "X": 0.71}, "gap_at_Γ_eV": {"r²SCAN+rVV10": 0.94, "PBE0-D3(BJ)": 1.97}}, "before the top": {"distances_Å": {"M–X": 2.53, "M–Y": 3.44, "Y–H": 1.02, "X–H": 2.73}, "Bader_charges": {"M": 0.06, "X": 0.94, "Y": -1.28, "H": 0.44}, "Y's_neighbours_Å": "H 1.02, H 1.02, H 1.03, Ge 2.19", "other_bonds_changed": {"made": {"Ge(X)–N(Y)": 1}}, "gap_at_Γ_eV": {"r²SCAN+rVV10": 0.98, "PBE0-D3(BJ)": 2.01}}, "top": {"distances_Å": {"M–X": 3.72, "M–Y": 1.89, "Y–H": 1.59, "X–H": 1.6}, "Bader_charges": {"M": 0.54, "X": 0.86, "Y": -1.31, "H": 0.0}, "gap_at_Γ_eV": {"r²SCAN+rVV10": 0.93, "PBE0-D3(BJ)": 2.0}}, "products": {"distances_Å": {"M–X": 3.36, "M–Y": 1.98, "Y–H": 2.55, "X–H": 1.56}, "Bader_charges": {"M": 0.47, "X": 1.26, "Y": -1.39, "H": -0.34}, "Y's_neighbours_Å": "H 1.03, H 1.03, Ge 1.98, Ge 1.98", "other_bonds_changed": {"made": {"Ge(X)–N(Y)": 1}}, "gap_at_Γ_eV": {"r²SCAN+rVV10": 0.99, "PBE0-D3(BJ)": 2.05}}, "atoms_about_M_at_the_top_Å": "Ge(M) 0.00 0.00 0.00; N(Y) -1.44 1.17 -0.39; H -1.24 2.09 0.01; H -1.61 1.29 -1.39; Ge 1.43 0.42 -2.00; Ge -0.18 0.62 2.45; Ge -0.63 -2.42 0.38; H(H) -2.80 0.39 -0.12; Se -2.07 -0.84 -2.88; Ge(X) -3.51 -0.79 -0.92; Se -3.05 -2.91 0.17; Se -5.70 -0.24 -1.70", "rates": {"25 °C": {"log10_prefactor_per_s": 15.3, "log10_rate_once_there_per_s": -9.2, "log10_rate_at_1_bar_per_s": -17.0, "its_range_over_the_methods": [-21.3, -17.0], "free_energy_of_reaction_eV": 0.94}, "400 °C": {"log10_prefactor_per_s": 13.8, "log10_rate_once_there_per_s": 3.0, "log10_rate_at_1_bar_per_s": -4.9, "its_range_over_the_methods": [-6.8, -4.9], "free_energy_of_reaction_eV": 1.58}, "900 °C": {"log10_prefactor_per_s": 13.4, "log10_rate_once_there_per_s": 7.2, "log10_rate_at_1_bar_per_s": -0.6, "its_range_over_the_methods": [-1.7, -0.6], "free_energy_of_reaction_eV": 2.4}}}, "doubts": ["Some of these results are doubtful; see the notes after them."], "notes_on_the_results": {"doubts": ["The path's stretches weren't all joined by saddles' own descents, so it may have a further hump."]}}], "run_times": ["r²SCAN+rVV10 relaxation of the film alone, in VASP, 3 runs (104 atoms): 705 to 1,803 s each on 16 vCPUs (AMD EPYC, Intel Xeon).", "a search for the reaction's paths with the learned potential PET-MAD and D3(BJ), 3 runs (108 atoms): 4,587 to 5,400 s each on 8 vCPUs (AMD EPYC, Intel Xeon).", "r²SCAN+rVV10 search for the saddle and its two sides, in VASP, with the learned potential PET-MAD choosing the steps, 7 runs (108 atoms): 6,252 to 28,986 s each on 16 vCPUs (AMD EPYC).", "r²SCAN+rVV10 relaxation of the products, in VASP, with the learned potential PET-MAD choosing the steps, 7 runs (108 atoms): 772 to 3,092 s each on 16 vCPUs (AMD EPYC, Intel Xeon).", "r²SCAN+rVV10 relaxation of the film once the gas is taken out, in VASP, with the learned potential PET-MAD choosing the steps, 6 runs (104 atoms): 613 to 2,825 s each on 16 vCPUs (AMD EPYC, Intel Xeon).", "a search for the molecule's other poses with the learned potential PET-MAD and D3(BJ), 5 runs (108 atoms): 60 to 109 s each on 4 vCPUs (AMD EPYC).", "single points in r²SCAN+rVV10, then rev-vdW-DF2, then r²SCAN, then PBE0-D3(BJ), in VASP, 18 runs (4 to 108 atoms): 165 to 14,568 s each on 16 vCPUs (AMD EPYC, Intel Xeon).", "r²SCAN+rVV10 vibrations of the reacting atoms, by finite differences, in VASP, 20 runs (104 to 108 atoms): 2,300 to 13,517 s each on 16 vCPUs (AMD EPYC, Intel Xeon).", "r²SCAN+rVV10 single points with no spin, opposed spins and as a triplet, in VASP, 10 runs (108 atoms): 1,466 to 3,079 s each on 16 vCPUs (AMD EPYC, Intel Xeon).", "r²SCAN+rVV10 relaxation of the intact molecule, in VASP, with the learned potential PET-MAD choosing the steps (108 atoms): 445 s on 16 vCPUs (AMD EPYC).", "r²SCAN+rVV10 relaxation and vibrations of the free gas, in VASP (4 atoms): 650 s on 16 vCPUs (Intel Xeon)."]}